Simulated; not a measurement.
{"formula": "CoAl", "space_group": "Pm-3m", "property": "dilute substitutional solute", "of": {"solute": "As"}, "method": {"name": "r²SCAN supercell, relaxed in a fixed cell and corrected for its strain", "program": "dft", "known_error": "In pure non-magnetic metals, plain r²SCAN missed 22 measured heats of solution by 0.13 eV on average and up to 0.5, 32 changes of volume by 0.6 Å³ and up to 3.8, with transition metals' the worst, and 18 bindings with a vacancy by 0.07 eV and up to 0.2, and all three heats at saturation were 0.3 to 0.7 eV too high; no compound was checked; no magnet was checked in this functional."}, "notes": ["One atom of As took the place of one of Al or Co in an antiferromagnetic supercell of 64 atoms that repeats every 9.8 Å, and the atoms were relaxed in the fixed cell. Each of two unlike sites was calculated.", "The remaining notes are on the crystal's structure and ground state.", "r²SCAN can give a metal moments that are too large, or that the real one lacks, and can choose the wrong order."], "caution": "Some of these results are doubtful; see the notes after them.", "structure": {"cell": {"a": 2.834}, "sites": [["Co", "1a", 0, 0, 0], ["Al", "1b", 0.5, 0.5, 0.5]], "relaxed_in": "r²SCAN", "starting_structure": "a calculated one from the Materials Project"}, "values": {"replaces": "Al", "heat_of_solution_from_its_element_eV": 0.6, "chemical_potential_of_the_replaced_atom_for_that_heat_from_its_element_eV": -1.07, "heat_of_solution_at_saturation_eV": 1.02, "change_of_volume_Å3_per_solute_atom": 1.2}, "ground_state": {"method": "r²SCAN", "program": "dft", "energy_above_hull_meV_per_atom": 0, "magnetic_order": "antiferromagnetic"}, "notes_on_the_results": {"notes": ["Its heat of solution on Al is 0.60 eV, counted from black As (space group Cmce, not its usual form). That is for the growth of the host that favours the solute most, with a chemical potential, counted from the element at 0 K, of −1.07 eV for Al, in equilibrium with elemental Co. The heat would be 2.38 eV on Co, in the growth that favours each. So those differences needn't be site preferences. The As prefers the site of Al to that of Co by 2.62 eV where the host is grown poorest in Al, and the site of Al to that of Co by 0.94 eV where it is poorest in Co. At saturation the heat on Al is 1.02 eV, with chemical potentials, counted from the elements at 0 K, of −0.42 eV for As and −1.07 eV for Al, in equilibrium with elemental Co and solid CoAs₂ from the Materials Project. The higher the heat at saturation, the less dissolves.", "With the As on Al, relaxing moves the nearest atoms: 8 Co by 0.05 Å inwards; 6 Al by 0.06 Å outwards. The As stays on the site, and as nearest neighbours has 8 Co at 2.40 Å and 6 Al at 2.87 to 2.94 Å. By the cell's stress and the host's bulk modulus, each atom of As would swell the crystal by 1.2 Å³, or 10% of a mean atom's volume. The As has next to no moment.", "With the As on Co, a check fails. It changes the moments of atoms over 5.6 Å away by up to 0.4 μB, so the supercell has left the crystal's magnetic state. That bears only on a much dearer site's figure.", "No site between the atoms was calculated. Each cell was relaxed again after the As had been pushed 0.3 Å off its place, so that no symmetry could hold it. That gained no more than 0.02 eV. A lower form may still have been missed. Zero-point motion and the entropy of vibrations are left out.", "The remaining notes are on the crystal's structure and ground state.", "In its magnetic order, a distortion strains the crystal by up to 1.7%, which is averaged out in the structure that is given."]}, "run_times": {"this_property": ["Choice of a supercell: 4 s on 16 vCPUs (AMD EPYC).", "r²SCAN single point, 3 runs (4 atoms, 3,072 k-points, spin-polarised): 14 to 16 s each on 4 vCPUs (AMD EPYC), summing to 46 s.", "r²SCAN single point, 2 runs (64 atoms, 192 k-points, spin-polarised): 2.1 to 2.8 min each on 16 vCPUs (AMD EPYC).", "r²SCAN relaxation in a fixed cell, 6 runs (64 atoms, 3×3×3 k-mesh, spin-polarised): from 45 s (4 steps) to 2.8 min (5 steps) on 16 vCPUs (AMD EPYC), summing to 9.7 min.", "Together these used 4.0 vCPU-hours.", "Its runs, timed or not, include those on the perfect crystal, but not any shared ones behind its elements' energies and its competing phases."]}}